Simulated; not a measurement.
{"material": "amorphous Si₇₇C₂₃ at 2.157 g/cm³", "family": "covalent amorphous films", "design": {"base": "Si", "second": "C", "second_percent": 23, "third": null, "third_percent": 0, "fourth": null, "fourth_percent": 0, "packing": 89}, "nominal_atomic_percent": {"C": 23.0, "Si": 77.0}, "method": "One cell of this glass, which learned potentials quenched from the melt and DFT then relaxed. One cell's values scatter about the glass's. Springs hindered gas molecules from forming while it was hot, and where there is Si they also hinder any O from bonding to C or H. The density is an input. So fast a quench leaves far more dangling bonds than a real film has, and the composition may really crystallise or unmix. VASP then calculated the cells in r²SCAN+rVV10 at one k-point, without spin. A cell counts as relaxed if no force is over 0.15 eV/Å. A learned potential proposes how the ions follow a strain or a field, and directions in which it slides are pinned. That can leave one cell's modulus a fifth too high. The moduli are Voigt's averages, an upper bound. Neighbours are counted within 0.4 Å of the sum of their covalent radii but not across four-membered rings, and their means are over the atoms other than hydrogen. The mean bond length averages each kind of bond's median, and leaves out bonds to hydrogen. The formation energy is from the elements' crystals and molecules, whose runs had their own cutoff and k-meshes, with no correction. The electrons' responses are plain r²SCAN's. The spectrum is of independent electrons on a finer mesh, with the empty bands raised by HSE06's shift. The index is at 633 nm, from ε∞ in a finite field, with that spectrum's dispersion. A defect's absorption can pull a cell's index below √ε∞.", "check_against_measurements": {"summary": "Against measurements on deposited films, at their measured densities, this method's mean error, and its root-mean-square error in a change, were: Young's modulus 15% high and 31% (9 cases, and 4 with no value); index 31% high and 76% (10 cases, and 7 with no value); dielectric constant κ 4% low and 23% (13 cases, and 1 with no value). Over amorphous materials of all sorts, they were 1% high and 2% for 50 bond lengths, and 1% high and 13% for 53 coordination numbers. The index did no better than predicting no change. No formation energy or thermal conductivity was compared.", "properties": {"Young's modulus": {"bar": "missed, with an error in a change of 31%, against a bar of 22% and 143% for predicting no change", "least_change_taken_as_resolved": "37%"}, "dielectric constant κ": {"bar": "missed, with an error in a change of 23%, against a bar of 15% and 40% for predicting no change", "least_change_taken_as_resolved": "27%"}, "mean bond length": {"bar": "missed, with an error in a change of 2.7% among films, against a bar of 2% and 22% for predicting no change", "least_change_taken_as_resolved": "4%"}, "mean coordination number": {"bar": "missed, with an error in a change of 13% (15% among films), against a bar of 10% and 69% for predicting no change", "least_change_taken_as_resolved": "17%"}}, "failed": {"refractive index": "an error in a change of 76%, against a bar of 3.5% and 18% for predicting no change"}}, "atoms_in_the_cell": {"C": 23, "Si": 77}, "density_g_per_cm3": 2.157, "youngs_modulus_gpa": 103.892, "mean_coordination": 3.86, "mean_bond_length_angstrom": 2.19, "formation_energy_ev_per_atom": 0.324, "pressure_gpa": -5.856, "bulk_modulus_gpa": 51.788, "shear_modulus_gpa": 44.564, "hse06_gap_between_levels_at_gamma_ev": 0.284, "failures": ["It gave no response to a field. Its gap in r²SCAN is under 0.25 eV, which is too narrow for a finite field."], "structure_from_the_learned_potential": {"cubic_cell_side_angstrom": 12.336, "positions_angstrom": {"C": [[7.756, 3.632, 10.608], [7.322, 5.911, 0.369], [9.272, 1.551, 3.062], [6.974, 11.75, 3.791], [6.74, 2.286, 4.577], [7.153, 2.897, 1.268], [8.938, 7.131, 4.058], [9.973, 2.475, 0.081], [9.049, 5.99, 8.876], [9.391, 7.773, 1.483], [3.196, 6.28, 10.646], [8.59, 8.142, 11.004], [9.167, 4.045, 5.122], [11.385, 7.758, 9.958], [4.415, 3.277, 2.541], [5.337, 8.427, 11.644], [6.693, 5.114, 3.461], [10.218, 5.407, 11.586], [4.988, 4.063, 11.761], [6.262, 6.297, 9.918], [9.4, 0.82, 5.754], [9.473, 4.606, 2.198], [4.826, 4.208, 8.613]], "Si": [[12.156, 5.057, 11.75], [5.174, 12.1, 3.524], [12.074, 8.462, 11.615], [4.699, 10.4, 1.822], [5.613, 10.291, 11.299], [9.454, 7.39, 5.836], [9.184, 5.917, 0.825], [11.937, 0.443, 10.609], [0.106, 1.764, 8.647], [4.67, 9.236, 8.361], [6.897, 7.272, 11.358], [3.73, 8.152, 10.424], [8.555, 9.218, 9.421], [1.633, 3.88, 5.542], [9.146, 11.279, 0.545], [4.332, 4.65, 1.141], [3.831, 3.552, 4.396], [10.313, 10.451, 3.826], [6.005, 4.839, 7.331], [6.307, 3.338, 2.957], [3.108, 1.034, 0.062], [7.438, 1.725, 10.54], [7.484, 5.003, 9.281], [10.89, 9.322, 8.991], [10.959, 9.11, 6.627], [10.335, 2.82, 8.78], [7.971, 0.864, 4.293], [11.346, 4.379, 2.536], [6.238, 6.263, 1.918], [1.811, 9.686, 10.95], [1.782, 3.44, 8.271], [7.588, 3.325, 5.98], [0.689, 7.854, 6.739], [2.977, 6.442, 0.27], [0.007, 6.68, 8.716], [4.405, 1.476, 1.92], [6.753, 11.317, 0.723], [0.825, 1.119, 0.188], [0.714, 6.776, 0.734], [10.486, 5.264, 5.905], [9.686, 8.938, 0.044], [8.666, 1.616, 7.329], [5.026, 1.591, 5.184], [3.975, 2.616, 8.749], [9.603, 3.667, 10.991], [10.774, 11.567, 5.92], [0.014, 1.077, 2.322], [10.394, 7.916, 3.067], [0.533, 12.084, 7.322], [11.741, 2.992, 0.572], [4.741, 5.216, 10.204], [6.886, 0.509, 8.547], [7.978, 10.345, 3.4], [10.251, 0.03, 2.395], [10.058, 2.317, 4.653], [6.023, 7.12, 8.19], [12.294, 6.497, 2.972], [4.547, 2.347, 11.113], [8.97, 2.822, 1.657], [4.681, 8.028, 1.064], [6.823, 4.163, 12.183], [5.435, 5.311, 4.916], [6.59, 10.534, 9.174], [0.428, 5.964, 5.263], [12.298, 2.78, 4.091], [6.353, 1.344, 0.446], [9.817, 6.798, 10.374], [9.65, 0.848, 11.444], [3.474, 11.052, 12.136], [4.763, 0.792, 7.447], [8.301, 7.433, 7.86], [10.564, 5.087, 8.173], [8.573, 5.229, 3.744], [7.865, 8.001, 2.724], [0.319, 10.859, 9.407], [3.473, 11.081, 6.944], [1.572, 5.395, 9.877]]}}, "structure_relaxed_by_dft": {"cubic_cell_side_angstrom": 12.336, "positions_angstrom": {"C": [[7.746, 3.603, 10.602], [7.317, 5.909, 0.371], [9.276, 1.536, 3.053], [6.987, 11.729, 3.828], [6.772, 2.296, 4.593], [7.128, 2.883, 1.259], [8.947, 7.122, 4.066], [9.971, 2.454, 0.073], [9.014, 5.96, 8.857], [9.387, 7.77, 1.481], [3.18, 6.28, 10.65], [8.576, 8.148, 11.014], [9.198, 4.039, 5.131], [11.369, 7.749, 9.949], [4.411, 3.284, 2.542], [5.324, 8.443, 11.655], [6.699, 5.103, 3.485], [10.211, 5.396, 11.573], [4.976, 4.085, 11.76], [6.269, 6.308, 9.932], [9.429, 0.81, 5.764], [9.471, 4.584, 2.193], [4.896, 4.235, 8.616]], "Si": [[12.143, 5.086, 11.729], [5.147, 12.103, 3.561], [12.041, 8.47, 11.614], [4.708, 10.427, 1.818], [5.607, 10.323, 11.28], [9.479, 7.405, 5.851], [9.177, 5.909, 0.821], [11.933, 0.422, 10.592], [0.146, 1.749, 8.651], [4.65, 9.21, 8.355], [6.887, 7.286, 11.368], [3.727, 8.16, 10.431], [8.553, 9.213, 9.417], [1.647, 3.879, 5.541], [9.132, 11.292, 0.481], [4.322, 4.659, 1.136], [3.846, 3.567, 4.411], [10.343, 10.443, 3.817], [6.006, 4.89, 7.274], [6.311, 3.339, 2.959], [3.073, 1.045, 0.081], [7.464, 1.684, 10.528], [7.451, 4.984, 9.296], [10.885, 9.338, 8.998], [10.989, 9.104, 6.661], [10.359, 2.809, 8.796], [7.992, 0.856, 4.312], [11.356, 4.35, 2.514], [6.225, 6.26, 1.93], [1.806, 9.672, 10.965], [1.795, 3.453, 8.346], [7.621, 3.33, 6.004], [0.752, 7.829, 6.751], [2.954, 6.437, 0.282], [12.323, 6.663, 8.705], [4.402, 1.485, 1.924], [6.74, 11.351, 0.697], [0.789, 1.128, 0.167], [0.704, 6.786, 0.728], [10.492, 5.271, 5.924], [9.677, 8.945, 0.041], [8.679, 1.602, 7.349], [5.059, 1.631, 5.215], [4.013, 2.645, 8.748], [9.595, 3.652, 10.987], [10.831, 11.521, 5.92], [12.316, 1.072, 2.306], [10.409, 7.891, 3.062], [0.663, 12.069, 7.319], [11.74, 3.014, 0.532], [4.745, 5.244, 10.224], [6.875, 0.488, 8.526], [7.992, 10.3, 3.541], [10.221, 0.001, 2.369], [10.085, 2.301, 4.647], [6.034, 7.136, 8.197], [12.312, 6.467, 2.971], [4.522, 2.35, 11.15], [8.949, 2.801, 1.639], [4.638, 8.063, 1.082], [6.813, 4.163, 12.175], [5.393, 5.363, 4.909], [6.58, 10.511, 9.145], [0.414, 5.951, 5.275], [12.304, 2.773, 4.111], [6.339, 1.345, 0.382], [9.788, 6.788, 10.359], [9.654, 0.83, 11.395], [3.458, 11.069, 12.124], [4.751, 0.832, 7.451], [8.304, 7.435, 7.854], [10.571, 5.06, 8.179], [8.586, 5.216, 3.746], [7.879, 8.006, 2.733], [0.331, 10.854, 9.407], [3.358, 11.216, 6.812], [1.546, 5.404, 9.892]]}}, "run_times": ["melt and quenches on learned NEPs in LAMMPS, and an anneal on PET-MAD-S 1.6, 6 runs (100 atoms): 2,195 to 5,646 s each on 4 vCPUs (AMD EPYC, Intel Xeon).", "r²SCAN+rVV10 relaxation in VASP, 5 runs (100 atoms): 448 to 640 s each on 16 vCPUs (AMD EPYC).", "r²SCAN response to a field in VASP, with no result, 2 runs: 113 to 133 s each on 16 vCPUs (AMD EPYC).", "r²SCAN+rVV10 elastic constants in VASP, 5 runs (100 atoms): 1,161 to 1,687 s each on 16 vCPUs (AMD EPYC).", "HSE06 levels in VASP, 3 runs (100 atoms): 95 to 170 s each on 16 vCPUs (AMD EPYC).", "r²SCAN optical spectrum in VASP, 3 runs (100 atoms): 310 to 737 s each on 16 vCPUs (AMD EPYC, Intel Xeon).", "r²SCAN response to a field in VASP (100 atoms): 2,941 s on 16 vCPUs (AMD EPYC).", "r²SCAN+rVV10 force constants in VASP (100 atoms): 814 s on 16 vCPUs (AMD EPYC)."]}